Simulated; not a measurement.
{"formula": "Sr6YAl(BO3)6", "space_group": "R-3", "property": "dielectric response", "method": {"name": "r²SCAN perturbation theory, at 0 K", "program": "dft", "known_error": "In our tests against measurements, in r²SCAN, electronic permittivities of main-group and closed-shell compounds were typically 4% too high (65 crystals), and static ones under 20 were 4% off (85, mostly measured at room temperature)."}, "notes": ["The indices and the reflectance, at normal incidence, hold well below the gap and above the vibrations, and the polarisability is by Clausius and Mossotti's relation. A single permittivity is a mean over directions, and the single index and the reflectance follow from the mean electronic permittivity. The principal indices are listed lowest first, and the birefringence is their spread.", "Tensors have x along a and y in the plane of a and b, and a Born tensor is that of the atom at its site's listed position, with a row for each direction of the field. An element's sites are numbered in the structure's order.", "The listed frequencies are harmonic, at Γ and transverse, with each degenerate set given once. Stability away from Γ wasn't calculated.", "The remaining notes are on the crystal's structure and ground state.", "The gap in r²SCAN is typically 20 to 30% too narrow, by our tests."], "structure": {"cell": {"a": 12.164, "c": 9.089}, "sites": [["Sr", "18f", 0.042, 0.4725, 0.3045], ["Y", "3a", 0, 0, 0], ["Al", "3b", 0, 0, 0.5], ["B", "18f", 0.0573, 0.1901, 0.244], ["O", "18f", 0.0088, 0.2633, 0.195], ["O", "18f", 0.0312, 0.8701, 0.151], ["O", "18f", 0.0413, 0.1494, 0.3884]], "relaxed_in": "r²SCAN", "starting_structure": "a calculated one from the Materials Cloud three-dimensional crystals database, as copied in the data set Massive Atomic Diversity"}, "values": {"static_permittivity": 10.2, "electronic_permittivity": 3.01, "ionic_permittivity": 7.2, "refractive_index": 1.74, "principal_refractive_indices": [1.731, 1.731, 1.746], "birefringence": 0.015, "reflectance_below_the_gap": 0.072, "electronic_polarisability_Å3_per_formula_unit": 37.2, "static_permittivity_tensor": [[10.1, 0, 0], [0, 10.1, 0], [0, 0, 10.4]], "electronic_permittivity_tensor": [[3.0, 0, 0], [0, 3.0, 0], [0, 0, 3.05]], "born_charges_e": [{"site": "Sr", "mean": 2.5, "tensor": [[2.58, 0.17, 0.1], [0.17, 2.57, 0.09], [0.12, 0.01, 2.36]]}, {"site": "Y", "mean": 3.74, "tensor": [[3.49, -0.23, 0], [0.23, 3.49, 0], [0, 0, 4.24]]}, {"site": "Al", "mean": 3.19, "tensor": [[3.05, -0.04, 0], [0.04, 3.05, 0], [0, 0, 3.45]]}, {"site": "B", "mean": 2.01, "tensor": [[2.1, -0.79, -0.21], [-0.93, 1.41, -0.38], [-0.33, -0.43, 2.51]]}, {"site": "O1", "mean": -1.84, "tensor": [[-2.04, 0.42, -0.16], [0.56, -1.89, 0.22], [-0.15, 0.21, -1.59]]}, {"site": "O2", "mean": -1.95, "tensor": [[-2.03, -0.04, -0.42], [-0.1, -1.76, -0.09], [-0.45, -0.05, -2.06]]}, {"site": "O3", "mean": -1.88, "tensor": [[-1.58, 0.1, -0.09], [0.09, -1.55, 0.41], [-0.07, 0.43, -2.5]]}], "infrared_active_frequencies_cm-1": [101, 106, 118, 125, 166, 169, 181, 195, 206, 218, 227, 247, 263, 292, 324, 346, 346, 373, 400, 443, 589, 597, 608, 628, 748, 754, 930, 943, 1220, 1236, 1304, 1307], "permittivity_that_each_adds": [0.28, 0.46, 0.31, 0.53, 1.2, 0.0, 0.32, 0.19, 1.44, 0.46, 0.17, 0.05, 0.15, 0.12, 0.05, 0.03, 0.2, 0.26, 0.2, 0.23, 0.03, 0.0, 0.0, 0.01, 0.11, 0.01, 0.0, 0.0, 0.17, 0.11, 0.09, 0.02], "other_optical_frequencies_cm-1": [96, 105, 117, 137, 145, 162, 174, 201, 217, 219, 234, 238, 261, 301, 326, 345, 354, 437, 587, 596, 608, 617, 764, 771, 934, 950, 1212, 1280, 1286, 1338], "highest_polar_longitudinal_frequency_cm-1": 1355}, "ground_state": {"method": "r²SCAN", "program": "dft", "energy_above_hull_meV_per_atom": 0, "magnetic_order": "none"}, "notes_on_the_results": {"notes": ["Of the 7.20 that the ions add to the mean permittivity, 1.44 comes from the vibration at 206 cm⁻¹ (kinetic energy 65% O and 26% Sr) and 1.20 from that at 166 cm⁻¹ (39% O, 30% Y and 20% Sr). The lowest vibration that adds 0.1 or more is at 101 cm⁻¹ (87% Sr), and adds 0.28. The polar vibrations' mean frequency, weighted by what each adds and taken over inverse squares, is 173 cm⁻¹.", "The lowest optical vibration's kinetic energy is 87% Sr and 11% O, and the highest one's 68% B and 32% O.", "The structure's symmetry forbids piezoelectricity."]}, "run_times": {"this_property": ["r²SCAN DFPT Γ-point phonons, permittivity and Born charges with their ground state (32 atoms, 3×3×3 k-mesh, further k-points of its own for the field's response): 59 s on 16 vCPUs (AMD EPYC)."]}}